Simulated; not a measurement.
{"formula": "Bi12SiO20", "space_group": "I23", "property": "refractive index and optical absorption", "method": {"name": "r²SCAN by independent particles, moved to HSE06's gap, without excitons, local fields, phonons or spin–orbit coupling", "program": "dft", "known_error": "In our tests on 54 crystals with direct gaps over 1.2 eV, it missed the refractive index measured below the gap by 3% on average, while Abbe numbers were about a quarter too high, and absorption near the edge was often only half the measured."}, "notes": ["If p, d or f levels of Bi form a band edge, spin–orbit coupling mixes them, which can brighten a weak or forbidden transition, though not one that parity forbids.", "The onsets share the error of HSE06's gap. In our tests on 56 compounds of Tl, Pb or Bi, HSE06 without spin–orbit coupling missed the measured gap by 0.5 eV on average, and was usually too wide.", "Coordinates of k are in the reciprocal axes of the conventional cell.", "The remaining notes are on the crystal's structure and ground state.", "A crystal with this formula and space group has been made, but this one began from another, predicted structure, and needn't have the same arrangement of atoms.", "With spin–orbit coupling a gap in r²SCAN is usually too narrow, so it needn't be nearer the real one than the gap without."], "caution": "Some of these results are doubtful; see the notes after them.", "structure": {"cell": {"a": 10.3}, "sites": [["Bi", "24f", 0.05, 0.1791, 0.3258], ["Si", "2a", 0, 0, 0], ["O", "8c", 0.092, 0.092, 0.092], ["O", "8c", 0.2388, 0.2388, 0.2388], ["O", "24f", 0.0081, 0.3665, 0.2525]], "relaxed_in": "r²SCAN", "starting_structure": "a calculated one from the Open Quantum Materials Database"}, "values": {"refractive_index_at_long_wavelengths": 2.25, "electronic_permittivity": 5.08, "refractive_index_at_589_nm": 2.34, "abbe_number": 21, "onset_of_direct_absorption_at_1_per_μm_eV": 4.11, "onset_above_band_gap_eV": 0.19, "onset_of_direct_absorption_at_10_per_μm_eV": 4.5, "direct_absorption_at_589_nm_per_μm": 0, "efficiency_of_an_ideal_solar_cell_0.5_μm_thick_by_direct_absorption_percent": 0.0}, "measured": ["Measured: electronic permittivity 5.7 (long-wavelength limit of the refractive index squared).", "Measured: refractive index 2.54 (single crystal, at 633 nm)."], "ground_state": {"method": "r²SCAN", "program": "dft", "energy_above_hull_meV_per_atom": 16, "magnetic_order": "none"}, "notes_on_the_results": {"notes": ["Every transition is moved up by 0.72 eV, which makes the least direct gap 4.05 eV, as in HSE06. The band gap in HSE06 is 3.91 eV, and without phonons nothing is absorbed between the two.", "The transition across r²SCAN's least direct gap, at a point near k = (0.54, 0, 0), is weak: its Kane energy 2|p|²/m is 0.07 eV, as a mean over polarisations. The first transition at that point whose mean Kane energy is 1 eV or more lies 0.44 eV higher.", "Up to 11 eV, the mean ε₂, smoothed, has a peak of 8.1 at 6.6 eV.", "Spin–orbit coupling, which is left out, narrows the least direct gap by 0.58 eV, and may move the onsets by as much.", "The remaining notes are on the crystal's structure and ground state.", "The crystal lies 16 meV per atom above another structure of this formula, a measured one (COD 1533225) in space group I23 too but with its atoms arranged differently.", "The ground state's band edges weren't searched for again with spin–orbit coupling, so its gap with that may be too wide.", "Without spin–orbit coupling, a wide gap in r²SCAN of an oxide of Bi is typically within about 10% of the measured edge of absorption."]}, "run_times": {"this_property": ["HSE06 single point with band energies (33 atoms, 3×3×3 k-mesh, bands at 5 k-points): 2.8 min on 16 vCPUs (AMD EPYC).", "r²SCAN single point with independent-particle optics, 2 runs (33 atoms, 32 k-points): 49 s (1 k-point for the optics, 55 empty bands) and 12 min (111 empty bands) on 4 vCPUs (AMD EPYC).", "Together these used 95 vCPU-minutes."]}}